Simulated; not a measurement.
{"formula": "Ti2GeC", "space_group": "P6_3/mmc", "property": "sound speeds, the Debye temperature, and rough estimates of the thermal conductivity", "method": {"name": "Christoffel's equation for sound, starting from the crystal as relaxed in optB86b-vdW", "program": "VASP 6.6.1", "run_in": "optB86b-vdW", "by_quantity": ["Debye temperature, longitudinal speed of sound, transverse speed of sound: optB86b-vdW, from the elastic constants"], "in_general": "The elastic constants, from strained cells in the ground state's own method, give the speeds and the Debye temperature. Cahill's model gives the conductivity of a glass, and Slack's formula a rough one for the crystal, with no scattering calculated and the anharmonicity guessed from Poisson's ratio. In our test on 51 measured crystals, with r²SCAN's elastic constants, Slack's was typically off by a factor of 2.6, either way. The ground state's own program gives the stresses. Our own scripts fit the elastic constants to them, and apply the published formulas."}, "structure": {"cell": {"a": 3.075, "c": 12.902}, "sites": [["Ti", "4f", "1/3", "2/3", 0.5895], ["Ge", "2c", "1/3", "2/3", 0.25], ["C", "2a", 0, 0, 0]], "relaxed_in": "optB86b-vdW", "starting_structure": "a calculated one from the Materials Project"}, "values": {"longitudinal_sound_speed_of_a_polycrystal_in_km/s": 7.4, "shear_sound_speed_of_a_polycrystal_in_km/s": 4.42, "Debye_mean_of_the_sound_speeds_in_km/s": 4.89, "highest_sound_speed_in_any_direction_in_km/s": 7.57, "lowest_sound_speed_in_any_direction_in_km/s": 4.15, "acoustic_impedance_of_a_polycrystal_in_MRayl": 42.0, "Debye_temperature_from_the_elastic_constants_in_K": 615, "least_lattice_thermal_conductivity_at_300_K_by_Cahill's_model_in_W/(m_K)": 1.28, "lattice_thermal_conductivity_at_300_K_by_Slack's_formula_in_W/(m_K)": null}, "notes_on_the_results": {"notes": ["Sound, from the elastic constants by VASP's optB86b-vdW: in a polycrystal 7.40 km/s lengthwise and 4.42 in shear, from a bulk modulus of 163 GPa, a shear modulus of 111 GPa and a density of 5.67 g/cm³. Its acoustic impedance is 42.0 MRayl.", "The three waves' speeds in km/s are 7.22, 4.68 and 4.35 along a; 7.29, 4.68 and 4.68 along c. Over all directions they range from 4.15 to 7.57.", "Debye temperature: 615 K, from a mean speed of 4.89 km/s, which is over the single crystal's directions and weights the slowest waves most.", "Cahill's model gives 1.28 W/(m K) at 300 K for the conductivity that its lattice would have as a glass, which is roughly the least that it could have.", "In optB86b-vdW it is a metal, whose electrons carry and scatter heat, so Slack's estimate is left out."]}, "run_times": {"this_calculation": ["The learned potential PET-OMat, finite-difference Hessian to precondition DFT's relaxation, 4 runs (8 atoms): 9 to 12 s each on 4 vCPUs (AMD EPYC), summing to 42 s.", "VASP, optB86b-vdW relaxation in a fixed cell for the elastic constants, 4 runs (8 atoms, 2,904 k-points, 3 steps): 6.8 to 54 min each on 16 vCPUs, summing to 2.0 h.", "Together these used 32 vCPU-hours."]}}